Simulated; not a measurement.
{"formula": "TeSe", "space_group": "P1", "property": "point defect", "of": {"defect": "As on Se's site", "site": ["Se", "1a", 0.7339, 0.7725, 0.8357]}, "method": {"name": "DD-RSH-CAM supercell at one k-point, with the atoms held where r²SCAN+rVV10 left them after a search in PBEsol, and corrected for its size", "program": "VASP 6.6.1, with our DFT code for the band gap and the permittivities, and pydefect 0.10.1 for the correction", "known_error": "Four deep acceptors' levels were 0.4 to 1.2 eV deeper than measured."}, "notes": ["Charges from +3 to −1 were calculated, in a supercell of 48 atoms whose images lie 11.5 Å apart. There, at one mean-value k-point, away from Γ, VASP relaxed 17 defect structures with PBEsol, and then, with r²SCAN+rVV10, the best at each charge that the defect held. A relaxation stops, often at its first step in the second functional, once it is predicted to gain under 4 meV more in the first or 8 meV in the second, and that gain is counted. One that runs out of steps may have up to 50 meV left. The size correction (after Kumagai and Oba) uses a static permittivity of 19 to 31 by axis. Of three sites it is on the one that is lowest at a charge of −1, by 0.10 and 0.13 eV in PBEsol. Its other charges were started only there, and on another site its levels may differ.", "VASP then ran DD-RSH-CAM on four of the defect's structures and on the perfect cell, with the atoms held. Those are the states that were stable in r²SCAN or might become so, and the hybrid hasn't tested any other charge. The valence-band top is the perfect cell's highest level, moved by r²SCAN's step from its k-point to the true top, and the gap of 0.9 eV is DD-RSH-CAM's by our DFT code. These values leave out spin–orbit coupling, which narrows the ground state's gap by 0.14 eV. DD-RSH-CAM's share of exact exchange falls from 100% at short range to 5% at long range, which is the inverse of the crystal's electronic permittivity, and is half way between at 0.4 Å.", "Only the nearest neighbours are listed, so longer bonds may be left out.", "The remaining notes are on the crystal's structure and ground state.", "Without spin–orbit coupling, a narrow gap in r²SCAN+rVV10 of a compound of Sb, Te, Hg or Tl can be too wide as well as too narrow.", "With spin–orbit coupling a gap in r²SCAN+rVV10 is usually too narrow, so it needn't be nearer the real one than the gap without."], "structure": {"cell": {"a": 4.314, "b": 4.361, "c": 10.986, "alpha": 89.07, "beta": 89.46, "gamma": 61.12}, "sites": [["Te", "1a", 0, 0, 0], ["Te", "1a", 0.0043, 0.9924, 0.5149], ["Te", "1a", 0.7362, 0.7229, 0.336], ["Se", "1a", 0.5047, 0.2229, 0.1666], ["Se", "1a", 0.504, 0.23, 0.6816], ["Se", "1a", 0.7339, 0.7725, 0.8357]], "relaxed_in": "r²SCAN+rVV10", "starting_structure": "a calculated one from the Materials Project"}, "values": {"host_band_gap_eV": 0.89, "stable_charges": [1, -1], "transition_levels": [{"charges": "+1/-1", "above_valence_band_eV": 0.12, "below_conduction_band_eV": 0.77}]}, "ground_state": {"method": "r²SCAN+rVV10", "program": "our DFT code", "energy_above_hull_meV_per_atom": 2, "magnetic_order": "none"}, "notes_on_the_results": {"notes": ["As the Fermi level rises through the gap, the defect's charge goes from +1 to −1. (+1/−1) lies 0.12 eV above the valence-band top and 0.77 eV below the conduction-band bottom. It takes more than one electron at once (negative U), and there the charge 0 lies 0.11 eV higher by a hydrogen-like estimate.", "Counting from the valence-band top, the study from r²SCAN+rVV10's energies, in HSE06's gap of 1.0 eV, has (+1/−1) at 0.07 eV. That puts (+1/−1) 0.95 eV below HSE06's conduction-band bottom.", "At a charge of −1, it has 1 Se at 2.43 Å and 2 Te at 2.67 to 2.86 Å, where Se had 1 Se at 2.42 Å and 1 Te at 2.60 Å. At a charge of +1, it has 2 Se at 2.48 Å and 1 Te at 2.71 Å, where Se had 1 Se at 2.42 Å and 1 Te at 2.60 Å, and lies 0.3 Å off the site, and one Se atom has moved 0.8 Å towards the defect's site."]}, "run_times": {"this_property": ["Our DFT code, r²SCAN DFPT permittivity and Born charges with their ground state (6 atoms, 252 k-points, further k-points of its own for the field's response): 2.3 min on 16 vCPUs (AMD EPYC).", "Our DFT code, RPA@r²SCAN dielectric matrix at one q-point with its ground state (6 atoms, 4 k-points, 755 empty bands, 150 eV screening cutoff): 12 s on 16 vCPUs (AMD EPYC).", "Our DFT code, DD-RSH-CAM single point (6 atoms, 96 k-points): 3.1 min on 16 vCPUs (Intel Xeon).", "Our DFT code, DD-RSH-CAM's screened stand-in single point with band energies (6 atoms, 96 k-points, bands at 6 k-points): 5.6 min on 16 vCPUs (AMD EPYC).", "Our DFT code, r²SCAN single point, 2 runs (6 atoms): 10 s (50 k-points) and 26 s (252 k-points) on 4 vCPUs (Intel Xeon).", "Our DFT code, r²SCAN single point with band energies, 5 runs (6 atoms): from 14 s (140 k-points, bands at 15 k-points) to 56 s (140 k-points, bands at 370 k-points) on 4 vCPUs, summing to 2.3 min.", "Our DFT code, r²SCAN single point with band energies (6 atoms, 140 k-points, bands at 15 k-points): 5 s on 16 vCPUs (AMD EPYC).", "Our DFT code, HSE06 single point with band energies (6 atoms, 96 k-points, bands at 7 k-points): 4.0 min on 16 vCPUs (AMD EPYC).", "Our DFT code, r²SCAN DFPT Γ-point phonons, permittivity and Born charges with their ground state (6 atoms, 252 k-points, further k-points of its own for the field's response): 3.2 min on 16 vCPUs (AMD EPYC).", "pydefect, finite-size charge corrections, 22 runs: 2 to 3 s each on 4 vCPUs (AMD EPYC), summing to 55 s.", "Its runs, timed or not, include those on the perfect crystal, and the semilocal search for the defect's structures."]}}